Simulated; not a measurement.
{"formula": "Ca5Sn4", "space_group": "C2/m", "property": "Bader charges", "method": {"name": "r²SCAN, with Bader's analysis of the density", "program": "our DFT code", "known_error": "In our tests on over 100 crystals, our DFT code's and VASP's mean charges of an element differed by 0.01 e in the median, and by about 0.3 e at most, in perchlorates, where our DFT code's match a calculation with all the electrons."}, "notes": ["Sites are numbered by element in the order of the structure's list, and are given only where an element's atoms differ by 0.05 e or more.", "A Bader charge is not an oxidation state: in a salt it's usually smaller, and in an alloy it also counts how the atoms share the space.", "Our own script averages the atoms' charges, and gives any maximum of the density on a bond between two like atoms of a non-metal or metalloid to those atoms.", "Electrons between the atoms, as in an electride, count as an atom's unless the density has a maximum there.", "The values leave out spin–orbit coupling."], "values": {"mean_charges_e": {"Ca": 1.34, "Sn": -1.67}, "charges_of_unlike_sites_e": {"Ca1": 1.29, "Ca2": 1.36, "Ca3": 1.34, "Sn1": -1.41, "Sn2": -1.94}, "mean_basin_volumes_Å3": {"Ca": 16.7, "Sn": 48.7}}, "structure": {"cell": {"a": 11.394, "b": 4.889, "c": 10.759, "beta": 111.93}, "sites": [["Ca", "2a", 0, 0, 0], ["Ca", "4i", 0.0923, 0, 0.3903], ["Ca", "4i", 0.2439, 0, 0.828], ["Sn", "4i", 0.3749, 0, 0.3889], ["Sn", "4i", 0.4506, 0, 0.1583]], "relaxed_in": "r²SCAN", "starting_structure": "a calculated one from the Alexandria database"}, "ground_state": {"method": "r²SCAN", "program": "our DFT code", "energy_above_hull_meV_per_atom": 23, "magnetic_order": "none"}, "run_times": {"this_property": ["Our DFT code, r²SCAN single point with Bader charges (9 atoms, 320 k-points): 14 s on 16 vCPUs (AMD EPYC)."]}}